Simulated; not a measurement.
{"formula": "LiZnP", "space_group": "F-43m", "property": "dielectric response", "method": {"name": "r²SCAN perturbation theory, at 0 K", "program": "dft", "known_error": "In our tests against measurements, in r²SCAN, electronic permittivities of main-group and closed-shell compounds were typically 4% too high (65 crystals), and static ones under 20 were 4% off (85, mostly measured at room temperature)."}, "notes": ["The indices and the reflectance, at normal incidence, hold well below the gap and above the vibrations, and the polarisability is by Clausius and Mossotti's relation.", "The listed frequencies are harmonic, at Γ and transverse, with each degenerate set given once. Stability away from Γ wasn't calculated.", "The static permittivity is for a cell that keeps its shape, so it leaves out any part from a piezoelectric strain.", "The remaining notes are on the crystal's structure and ground state.", "The gap in r²SCAN is typically 20 to 30% too narrow, by our tests."], "caution": "Some of these results are doubtful; see the notes after them.", "values": {"static_permittivity": 14.2, "electronic_permittivity": 8.75, "ionic_permittivity": 5.41, "refractive_index": 2.96, "principal_refractive_indices": [2.958, 2.958, 2.958], "birefringence": 0.0, "reflectance_below_the_gap": 0.245, "electronic_polarisability_Å3_per_formula_unit": 7.99, "static_permittivity_tensor": [[14.2, 0, 0], [0, 14.2, 0], [0, 0, 14.2]], "electronic_permittivity_tensor": [[8.75, 0, 0], [0, 8.75, 0], [0, 0, 8.75]], "born_charges_e": [{"site": "Li", "mean": 0.98}, {"site": "Zn", "mean": 1.85}, {"site": "P", "mean": -2.83}], "infrared_active_frequencies_cm-1": [233, 377], "permittivity_that_each_adds": [3.34, 2.07], "other_optical_frequencies_cm-1": [], "highest_polar_longitudinal_frequency_cm-1": 427}, "measured": ["The measured highest Raman-active phonon that isn't an LO mode is 363 cm⁻¹, by Raman scattering (Kuriyama et al., Physical Review B, 1993).", "A measured frequency includes anharmonicity, which a harmonic one leaves out, and a mode that the measurement doesn't see can lie higher.", "Measured: static permittivity 9.6 (zincblende)."], "structure": {"cell": {"a": 5.705}, "sites": [["Li", "4a", 0, 0, 0], ["Zn", "4b", 0.5, 0.5, 0.5], ["P", "4c", 0.25, 0.25, 0.25]], "relaxed_in": "r²SCAN", "starting_structure": "a measured one from the Crystallography Open Database"}, "ground_state": {"method": "r²SCAN", "program": "dft", "energy_above_hull_meV_per_atom": 0, "magnetic_order": "none"}, "notes_on_the_results": {"notes": ["The k-mesh may be coarse for the vibrations. It wasn't refined further, since a small error in their forces would change the static permittivity by under 4%.", "Of the 5.41 that the ions add to the mean permittivity, 3.34 comes from the vibration at 233 cm⁻¹ (kinetic energy 56% P and 37% Zn) and 2.07 from that at 377 cm⁻¹ (85% Li and 14% P). The polar vibrations' mean frequency, weighted by what each adds and taken over inverse squares, is 266 cm⁻¹.", "The lowest optical vibration's kinetic energy is 56% P and 37% Zn, and the highest one's 85% Li and 14% P.", "The remaining notes are on the crystal's structure and ground state.", "Learned potentials relaxed some other structures of this formula and put them higher, and DFT didn't calculate them, so one may still be lower."]}, "run_times": {"this_property": ["r²SCAN DFPT Γ-point phonons, permittivity and Born charges with their ground state (3 atoms, 7×7×7 k-mesh, further k-points of its own for the field's response): 7 s on 4 vCPUs (AMD EPYC 9R45)."]}}